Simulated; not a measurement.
{"formula": "BaSrMnTe3", "space_group": "Cmcm", "property": "lattice thermal conductivity", "of": {"temperature_K": 300}, "method": {"name": "harmonic phonons by finite displacements in r²SCAN+rVV10", "program": "Our DFT code for the forces and phonopy 4.13 for the interpolation, with our own scripts for the force constants and sums", "known_error": "In our tests of r²SCAN, 11 of 136 crystals with a measured structure had an imaginary mode, and in 7 crystals whose lowest mode was at 20i to 73i cm⁻¹, VASP's lay within 9 cm⁻¹ of it."}, "notes": ["Its magnetic state has less symmetry than its space group, as has any distortion that comes with it, which can split modes, and where it makes two kinds of one named point, the softer is listed.", "Wavevectors q are in the reciprocal axes of the conventional cell. After ≡ comes the shortest equivalent one.", "The values leave out spin–orbit coupling.", "The remaining notes are on the crystal's structure and ground state.", "Without a U, the gap in r²SCAN+rVV10 of a compound with moments on an open d shell can be several times too narrow.", "With spin–orbit coupling a gap in r²SCAN+rVV10 is usually too narrow, so it needn't be nearer the real one than the gap without.", "r²SCAN+rVV10 can choose the wrong magnetic order, or give one to a crystal that really has none."], "caution": "Some of these results are doubtful; see the notes after them.", "values": {"conductivity_W_per_m_K": null}, "structure": {"cell": {"a": 4.623, "b": 15.006, "c": 12.303}, "sites": [["Ba", "4c", 0, 0.2497, 0.25], ["Sr", "4a", 0, 0, 0], ["Mn", "4c", 0, 0.5342, 0.25], ["Te", "4c", 0, 0.9283, 0.25], ["Te", "8f", 0, 0.3557, 0.5755]], "relaxed_in": "r²SCAN+rVV10", "starting_structure": "a calculated one from the Open Quantum Materials Database"}, "ground_state": {"method": "r²SCAN+rVV10", "program": "our DFT code", "energy_above_hull_meV_per_atom": 28, "magnetic_order": "antiferromagnetic"}, "notes_on_the_results": {"notes": ["No conductivity was calculated, since the Boltzmann equation needs every phonon to be real.", "There are imaginary modes at 1 of the 8 wavevectors that were calculated. The lowest calculated mode is 21i cm⁻¹ at the zone-boundary point q = (1, 0, 0) ≡ (0, 1, 0). It has 47% of its kinetic energy on Te, 39% on Ba and 11% on Sr, and moves the atoms mostly along c. Ba moves furthest. So the crystal would probably distort at 0 K, unless zero-point motion prevents it. Heat can make such a structure stable, which harmonic phonons can't show.", "The remaining notes are on the crystal's structure and ground state.", "The ground state's band edges weren't searched for again with spin–orbit coupling, so its gap with that may be too wide."]}, "run_times": {"this_property": ["Our DFT code, r²SCAN+rVV10 single point, 97 runs (spin-polarised): from 30 s (24 atoms, 32 k-points) to 78 s (48 atoms, 16 k-points) on 16 vCPUs (AMD EPYC), summing to 91 min.", "Our DFT code, PBEsol+U single point (24 atoms, 12 k-points, spin-polarised): 28 s on 4 vCPUs (AMD EPYC).", "Our DFT code, PBEsol+U single point (24 atoms, 48 k-points, spin-polarised): 17 s on 16 vCPUs (AMD EPYC).", "Our DFT code, PBEsol+U relaxation (24 atoms, 12 k-points, spin-polarised, 7 steps): 33 s on 16 vCPUs (AMD EPYC).", "Our DFT code, PBEsol+U single point with band energies, 2 runs (24 atoms, 48 k-points, spin-polarised): 51 s (bands at 26 k-points) and 78 s (bands at 63 k-points) on 16 vCPUs (AMD EPYC).", "Our DFT code, PBEsol+U DFPT permittivity and Born charges with their ground state (24 atoms, 20 k-points, further k-points of its own for the field's response, spin-polarised): 5.3 min on 16 vCPUs (AMD EPYC).", "phonopy, phonon spectrum and thermal properties from given force constants (12 atoms): 3 s on 4 vCPUs (AMD EPYC).", "phonopy, phonon density of states from given force constants (12 atoms): 3 s on 4 vCPUs (AMD EPYC).", "Together these used 27 vCPU-hours."]}}